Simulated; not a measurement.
{"formula": "YCo2NiGa4", "space_group": "R-3m", "property": "electric field gradients and quadrupole couplings", "method": {"name": "r²SCAN", "program": "our DFT code", "known_error": "In our tests on 74 crystals, none a known magnet or with a U, 83 quadrupole couplings lay typically 10% from the measured ones, but small ones can be far off, and in four salts with nearly degenerate d orbitals Fe's Mössbauer splittings were mostly 1.6 to 3 times too large."}, "notes": ["The gradients are for atoms at rest. Vzz is the tensor's principal value of largest size. A coupling is the size of eQVzz/h, for the isotope's tabulated quadrupole moment Q (Stone, IAEA, INDC(NDS)-0833, 2021). A site's number counts its element's sites in the structure's order.", "The gradient at Ni is less sure than the known error says. In our repeats of gradients over 0.3 × 10²¹ V/m² that passed our other checks, our DFT code's and VASP's sizes differed by over a quarter at 17 of 48 sites of Ni and 12 of 44 of Ir, against 4% of all others.", "The gradients are those of the magnetic state, whose order, uneven filling of the orbitals or slight distortion can give a site a gradient or an asymmetry that the structure's symmetry forbids. Where it makes a site's atoms differ, the largest is given. An NQR line leaves out the hyperfine field of that order, which would split it.", "The remaining notes are on the crystal's structure and ground state.", "r²SCAN puts the magnetic metals Cr, Fe and Co too low in energy beside many of their compounds, so one that has been made can seem unstable, most of all where that element is among its competing phases.", "r²SCAN can give a metal moments that are too large, or that the real one lacks, and can choose the wrong order."], "caution": "Some of these results are doubtful; see the notes after them.", "structure": {"cell": {"a": 4.044, "c": 25.611}, "sites": [["Y", "3a", 0, 0, 0], ["Co", "6c", 0, 0, 0.2309], ["Ni", "3b", 0, 0, 0.5], ["Ga", "6c", 0, 0, 0.1318], ["Ga", "6c", 0, 0, 0.4043]], "relaxed_in": "r²SCAN", "starting_structure": "a calculated one from the Alexandria database"}, "values": {"sites": {"Y": {"Vzz_1e21_V_per_m2": -0.83, "asymmetry": 0.81}, "Co": {"Vzz_1e21_V_per_m2": -0.89, "asymmetry": 0.29, "isotope": "59Co", "quadrupole_coupling_size_MHz": 9.05, "highest_NQR_line_MHz": 1.92}, "Ni": {"Vzz_1e21_V_per_m2": -1.15, "asymmetry": 0.19, "isotope": "61Ni", "quadrupole_coupling_size_MHz": 4.52, "highest_NQR_line_MHz": 2.27}, "Ga1": {"Vzz_1e21_V_per_m2": 3.69, "asymmetry": 0.07, "Vzz_axis": "along c (towards a neighbouring Co)", "isotope": "69Ga", "quadrupole_coupling_size_MHz": 15.3, "highest_NQR_line_MHz": 7.63}, "Ga2": {"Vzz_1e21_V_per_m2": -1.63, "asymmetry": 0.12, "Vzz_axis": "towards a neighbouring Ni", "isotope": "69Ga", "quadrupole_coupling_size_MHz": 6.73, "highest_NQR_line_MHz": 3.37}}}, "ground_state": {"method": "r²SCAN", "program": "our DFT code", "energy_above_hull_meV_per_atom": 84, "magnetic_order": "antiferromagnetic"}, "notes_on_the_results": {"notes": ["By Löwdin's projections, Ga1's p orbital along the axis of Vzz holds 0.76 electrons, and the two across it 0.83 each on average; Ga2's p orbital along the axis of Vzz holds 0.88 electrons, and the two across it 0.80 each on average. These counts move charge from anions to cations, so they compare only between sites with like neighbours, and to about 0.03 electron. In our tests an imbalance of under 0.2 electron followed the gradient poorly.", "At Y, Co and Ni, a coarser mesh of k-points may change the gradient by up to a quarter, or by 0.04 × 10²¹ V/m² where it is small.", "Where the asymmetry is near 1, Vzz's sign and axis say little.", "The remaining notes are on the crystal's structure and ground state.", "In its magnetic order, a distortion strains the crystal by up to 0.6%, which is averaged out in the structure that is given."]}, "run_times": {"this_property": ["Our DFT code, r²SCAN single point with electric field gradients, 2 runs (16 atoms, spin-polarised): 91 s (360 k-points) and 3.5 min (780 k-points) on 16 vCPUs (AMD EPYC).", "Our DFT code, r²SCAN single point (16 atoms, 360 k-points, spin-polarised): 1.9 min on 16 vCPUs (AMD EPYC).", "Together these used 1.8 vCPU-hours."]}}